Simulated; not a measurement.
{"formula": "Ti5MoGa2", "space_group": "P-4m2", "property": "magnetic moments under pressure", "method": {"name": "r²SCAN, from cells of slightly less and more volume with the shape and atoms relaxed, at 0 K", "program": "dft", "known_error": "In our tests of r²SCAN on three strongly magnetic metals, the net moment's fall with pressure was within 12% of the measured one in two of them, but three times too small in YFe₂, and in 29 crystals whose d ln m/d ln V was 1 or more, another meta-GGA found no magnetic order in half, and typically differed by a factor of two in the rest."}, "caution": "Some of these results are doubtful; see the notes after them.", "values": {"log_moment_slope_with_log_volume": 3.23, "hydrostatic_bulk_modulus_GPa": 136}, "structure": {"cell": {"a": 5.043, "c": 5.004}, "sites": [["Ti", "1a", 0, 0, 0], ["Ti", "4k", 0.2495, 0.5, 0.2591], ["Mo", "1d", 0, 0, 0.5], ["Ga", "2g", 0, 0.5, 0.7502]], "relaxed_in": "r²SCAN", "starting_structure": "a calculated one from the Open Quantum Materials Database"}, "ground_state": {"method": "r²SCAN", "program": "dft", "energy_above_hull_meV_per_atom": 58, "magnetic_order": "ferromagnetic"}, "notes_on_the_results": {"notes": ["With 2% less and more volume (steps of 0.02 in ln V), and the shape and atoms relaxed, in the same magnetic order, the pressure changes by +2.85 and −2.59 GPa, which is a bulk modulus of 136 GPa. Each 1% of volume changes a by 0.36% and c by 0.27%.", "The integral of the spin density's size, which is 0.31 μB per atom, changes by −5.03% when squeezed and by +7.90% when stretched, so d ln m/d ln V is 3.23. The net moment changes by −0.083 and +0.138 μB per formula unit.", "Its elastic constants give a hydrostatic bulk modulus of 126 GPa instead, so the modulus and any slopes are rough.", "The remaining notes are on the crystal's structure and ground state.", "DFT often gives a metal weak moments that the real one lacks, so this one's may not be real."]}, "run_times": {"this_property": ["r²SCAN relaxation in a fixed cell, 5 runs (8 atoms, 686 k-points, spin-polarised): from 14 s (1 step) to 39 s (4 steps) on 16 vCPUs, summing to 2.4 min."]}}